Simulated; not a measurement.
{"formula": "LaCu6Au6", "space_group": "Immm", "property": "Bader charges", "method": {"name": "r²SCAN, with Bader's analysis of the density", "program": "our DFT code", "known_error": "In our tests on over 100 crystals, our DFT code's and VASP's mean charges of an element differed by 0.01 e in the median, and by about 0.3 e at most, in perchlorates, where our DFT code's match a calculation with all the electrons."}, "notes": ["Sites are numbered by element in the order of the structure's list, and are given only where an element's atoms differ by 0.05 e or more.", "A Bader charge is not an oxidation state: in a salt it's usually smaller, and in an alloy it also counts how the atoms share the space.", "Our own script averages the atoms' charges, and gives any maximum of the density on a bond between two like atoms of a non-metal or metalloid to those atoms.", "Electrons between the atoms, as in an electride, count as an atom's unless the density has a maximum there.", "The values leave out spin–orbit coupling."], "structure": {"cell": {"a": 5.177, "b": 8.98, "c": 8.969}, "sites": [["La", "2a", 0, 0, 0], ["Cu", "4j", 0.5, 0, 0.2361], ["Cu", "8k", 0.25, 0.25, 0.25], ["Au", "4g", 0, 0.3453, 0], ["Au", "4h", 0, 0.3041, 0.5], ["Au", "4i", 0, 0, 0.3387]], "relaxed_in": "r²SCAN", "starting_structure": "a calculated one from the Alexandria database"}, "values": {"mean_charges_e": {"La": 1.73, "Cu": 0.19, "Au": -0.47}, "charges_of_unlike_sites_e": {"Au1": -0.4, "Au2": -0.58, "Au3": -0.44}, "mean_basin_volumes_Å3": {"La": 19.1, "Cu": 11.8, "Au": 19.8}}, "ground_state": {"method": "r²SCAN", "program": "our DFT code", "energy_above_hull_meV_per_atom": 21, "magnetic_order": "none"}, "run_times": {"this_property": ["Our DFT code, r²SCAN single point with Bader charges (13 atoms, 500 k-points): 26 s on 16 vCPUs (Intel Xeon)."]}}